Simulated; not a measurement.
{"formula": "Ba2ScNpO6", "space_group": "Fm-3m", "property": "magnetic ground state among collinear orders", "method": {"name": "r²SCAN+U (U = 1 eV on Np)", "program": "dft", "known_error": "Our tests don't give its error for the magnetic order of a compound of Np or Pu, and it can choose the wrong order, or give one to a crystal that really has none."}, "notes": ["The moments are spins alone, and a site's is that within a sphere whose radius is about 0.4 of its atom's shortest bond.", "The values with spin–orbit coupling rest on a further run, with no atom moved and the spins started along c. All the others leave it out. A small change in an actinide's spin doesn't show that the coupling matters little.", "The moments on neptunium are the spins alone, without the orbital moment, which opposes the spin and is usually as large or larger. The real moments on neptunium, and their order, may be quite different, or they may vanish.", "With spin–orbit coupling a gap in r²SCAN+U is usually too narrow, so it needn't be nearer the real one than the gap without."], "caution": "Some of these results are doubtful; see the notes after them.", "values": {"magnetic_order": "antiferromagnetic", "kind_of_order_is_decided_in_this_method": true, "net_moment_μB_per_formula_unit": 0.0, "site_moments_μB": {"Np": [1.82, -1.82], "O": [0.03, -0.03]}, "with_spin_orbit": {"sizes_of_spin_moments_μB": {"Np": 1.69}}, "without_it_on_the_same_k_points": {"sizes_of_spin_moments_μB": {"Np": 1.82}}, "list_of_orders": [{"order": "the ground state's order (spins opposed in none of the Np–Np pairs at 5.99 Å and all at 6.02 Å)", "energy_meV_per_magnetic_atom": -1.2}, {"order": "spins opposed in 2/3 of the Np–Np pairs at 5.99 Å and 1/3 at 6.02 Å", "energy_meV_per_magnetic_atom": -0.4}, {"order": "spins opposed in 2/3 of the Np–Np pairs at 5.99 Å and 2/3 at 6.02 Å", "energy_meV_per_magnetic_atom": -0.2}, {"order": "parallel spins", "energy_meV_per_magnetic_atom": 0}]}, "structure": {"cell": {"a": 8.491}, "sites": [["Ba", "8c", 0.25, 0.25, 0.25], ["Sc", "4a", 0, 0, 0], ["Np", "4b", 0.5, 0.5, 0.5], ["O", "24e", 0.2483, 0, 0]], "relaxed_in": "r²SCAN+U (U = 1 eV on Np)", "starting_structure": "a guess, made by putting other elements into another crystal's structure, and relaxing or resizing it with learned potentials"}, "ground_state": {"method": "r²SCAN+U", "program": "dft", "energy_above_hull_meV_per_atom": 0}, "notes_on_the_results": {"notes": ["By their coarse meshes of k-points, the list's energies can be several meV off.", "Spins are opposed in half of the Np–Np pairs at 6.00 Å and in all at 8.49 Å. The spins form alternating (111) layers, 4.9 Å apart.", "This is the lowest state found from five collinear starts. The list's distances and energies, per Np, are from rougher runs with fewer k-points, on the structure relaxed from parallel spins. With the full k-points, and relaxed only where that promised a gain, this state lies 1.3 meV per Np below parallel spins. Relaxing this order promised next to no gain, so its structure is the one to which the parallel start relaxed. The list leaves out the state without moments, which lies at +553.", "An order of the f orbitals strains the crystal by up to 0.4% and shifts atoms by up to 0.01 Å, which is averaged out in the structure that is given.", "The electrons with a U may settle in several states, and this is the lowest that a search found in this cell. The orbitals with a U have less symmetry than the starting structure, and the atoms were free to follow. A run that starts from free atoms' orbitals, with high parallel spins, ends instead in a metal. That lies 64 meV per atom above the lowest state that a search of the orbitals finds, with both on a starting guess that a learned potential had relaxed and DFT hadn't."]}}